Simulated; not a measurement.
{"material": "amorphous SiO₂/largely crystalline HfO₂ with an oxide layer of 75% Al and 25% Ho", "family": "dipole layers between amorphous silica and largely crystalline hafnia", "design": {"dopant": "Al", "codopant": "Ho", "share": 25}, "added_cations_1e14_per_cm2": {"Al": 5.44, "Ho": 1.81}, "method": "Learned potentials made this structure. NEP89 quenched the two films, and PET-MAD relaxed them, and then, with every mass set to 25 u, melted the middle of the stack at 5000 K, held it at 3200 K for 4.5 ps, cooled it to 1400 K in 9 ps and then to 100 K, and relaxed it. r²SCAN in our DFT code at 500 eV (PAW, Γ point, dipole correction) then relaxed it for up to 12 steps, towards 0.12 eV/Å. Atoms tagged 0 stayed where the potentials put them, and those tagged 2 moved as one body. The undoped stacks' and crystalline oxides' values were calculated beforehand in our DFT code, with the same PAW files. A threshold shift is the vacuum step of a blank, which is the same stack with a layer of HfO₂, less this stack's. The learned potential is poor for open 4f shells, so it melted Y in place of Ho, and only the DFT relaxation tells the two apart. There Ho is trivalent, with its 4f electrons held in the core, so their levels are left out of the gap.", "check_against_measurements": "This method missed its check: for six elements, differences between mean shifts were 0.32 V off, where 0.25 was allowed and predicting no change gives 0.44. That supports a large change's direction, and not its size. The other quantities are unchecked. Measured with Al alone, in other stacks: +40 mV for each 10¹⁴/cm² (Suarez-Segovia et al., IEEE Electron Device Letters), and +0.12 V for 0.56 nm of its oxide (Zheng et al., IEEE Transactions on Electron Devices, 2022). No measured shift was compared for Ho.", "limits": "There is no silicon channel, gate metal or fixed charge, and the layer was put at the interface by hand. The potentials have no explicit long-range electrostatics. PET-MAD's energies favour large dipoles more than r²SCAN's do, so it probably exaggerates differences between layers. The slab's free faces can set its gap. The melt's height is fixed by an assumed volume for each oxide, which the added thickness mostly repeats.", "note": "This is one small glass. Its step scatters from glass to glass by 0.6 to 1.2 V, depending on the layer, so only the mean of many is a prediction. A state's shares are as our DFT code divides it among the atoms, and another division would give other shares.", "caution": "Some of these results are doubtful; see the notes after them.", "zero_of_the_shifts": "The blank only adds HfO₂ to HfO₂, which should shift nothing, yet its vacuum step lies 0.26 ± 0.05 V from that of the stack with no layer, for an unknown cause. So the zero of these shifts is unsure by about that much, and those from the blank were mostly more negative than the measured ones.", "threshold_shift_of_all_cells_V": {"mean": 0.084, "standard_error": 0.072, "cells": 127, "mean_from_the_stack_with_no_layer": 0.348}, "r2SCAN": {"vacuum_step_hafnia_less_silica_eV": -1.645, "slab_gap_eV": 3.835, "highest_filled_state_shares": {"Si": 0.0, "O": 0.95, "Hf": 0.03, "Ho": 0.01, "Al": 0.01}, "lowest_empty_state_shares": {"Si": 0.0, "O": 0.44, "Hf": 0.56, "Ho": 0.0, "Al": 0.0}, "threshold_shift_V": 0.117, "largest_force_left_eV_per_angstrom": 0.083, "dopants": {"Al": {"effective_coordination_number": 4.11, "oxygen_bond_angstrom": 1.791, "share_of_its_oxygens_on_Si": 0.24, "share_of_its_oxygens_on_Hf": 0.71}, "Ho": {"effective_coordination_number": 4.86, "oxygen_bond_angstrom": 2.253, "share_of_its_oxygens_on_Si": 0.36, "share_of_its_oxygens_on_Hf": 0.73}}, "Si_O_Si_bridges": 44, "oxygens_on_one_Si": 8, "O_O_bonds": 0}, "structure_from_the_learned_potentials": {"cell_angstrom": [10.5, 10.5, 29.0], "elements": "Si O O O O O O O O O Si O Si O O Si Si Si O O O O Si O O O O O Si O O Si O O O Si Si O O O O O O O O Si O Si O O Si Si Si O Si Si Si Si O O Si O O Si O O O Si O O Si O O O Hf Hf Hf O O Hf Hf O O O O Hf O O O Hf O O Hf O O O Hf O O Hf Hf Hf O Hf O O O O Hf O Hf O O O Hf Hf O O O O Hf O Hf O Hf O O O O Hf O O O O O O O Hf O O O O Hf Hf O Ho O O O Al O Al O O O O Al Al Al Ho O O O Al", "tags": "10111111100010110000100100100100111111000100100010111111100011001100011121121111111122221112121212122121122122222111212221212212122211211121122211111111111111111111", "positions_angstrom": [[5.77, 5.381, 12.405], [1.604, 3.578, 8.83], [8.836, 1.61, 9.998], [2.042, 0.589, 12.72], [7.419, 5.616, 12.293], [8.179, 9.634, 9.96], [7.261, 0.405, 12.158], [5.31, 5.051, 10.891], [5.66, 9.446, 10.713], [5.848, 6.997, 9.193], [1.526, 3.075, 7.297], [8.261, 9.441, 5.566], [9.234, 2.31, 11.407], [1.726, 1.472, 7.232], [9.693, 6.787, 12.384], [0.37, 7.679, 13.074], [8.939, 3.014, 6.212], [4.393, 4.19, 7.239], [9.164, 0.213, 7.689], [5.529, 4.785, 6.181], [1.29, 0.331, 10.246], [5.599, 0.946, 6.395], [9.341, 0.075, 6.072], [0.1, 9.245, 12.768], [7.541, 5.536, 7.75], [2.897, 3.779, 6.634], [3.902, 0.958, 10.732], [0.413, 10.182, 5.81], [8.28, 0.438, 9.01], [5.092, 6.625, 13.137], [4.138, 5.215, 8.472], [7.196, 8.347, 6.198], [1.374, 5.334, 10.699], [7.543, 8.229, 12.03], [0.99, 7.916, 10.106], [0.497, 0.27, 13.18], [1.634, 9.339, 9.646], [7.072, 4.975, 14.795], [1.435, 9.415, 8.05], [3.192, 10.084, 6.161], [8.231, 4.339, 5.509], [10.162, 3.519, 10.837], [5.116, 2.912, 7.935], [6.744, 0.899, 8.724], [8.333, 6.694, 10.004], [7.1, 5.345, 6.191], [7.702, 2.66, 7.236], [7.386, 6.855, 8.694], [3.124, 9.13, 10.216], [7.171, 6.848, 5.51], [1.172, 3.788, 10.374], [4.69, 6.007, 9.744], [2.35, 1.164, 11.228], [8.18, 3.061, 12.413], [4.399, 10.074, 9.999], [8.263, 6.852, 11.626], [7.178, 9.606, 11.265], [1.708, 10.411, 6.793], [7.702, 8.119, 7.728], [9.097, 1.572, 5.42], [5.558, 4.367, 14.936], [5.426, 3.997, 13.287], [4.488, 10.1, 8.39], [6.295, 1.896, 7.533], [1.801, 7.211, 12.458], [0.919, 2.298, 20.004], [5.653, 8.899, 6.216], [4.717, 10.113, 6.781], [10.487, 3.394, 6.723], [2.108, 2.757, 11.207], [1.937, 6.813, 10.891], [3.463, 6.754, 10.418], [4.745, 5.872, 23.579], [4.629, 5.496, 15.56], [4.068, 2.315, 16.985], [6.184, 9.375, 22.053], [8.985, 3.146, 16.61], [2.304, 4.09, 18.698], [0.141, 4.038, 17.413], [8.222, 0.908, 19.14], [1.655, 7.621, 18.854], [2.674, 3.32, 16.149], [6.452, 2.16, 19.944], [5.919, 5.795, 19.956], [2.303, 5.874, 23.528], [0.933, 2.374, 22.047], [9.996, 9.374, 23.579], [5.069, 0.625, 21.761], [3.574, 6.58, 19.153], [2.028, 0.485, 19.37], [8.17, 2.504, 14.906], [10.318, 7.624, 21.765], [5.24, 7.8, 19.04], [5.07, 7.623, 21.766], [8.824, 8.869, 16.284], [10.319, 4.125, 21.763], [6.872, 9.405, 16.47], [2.303, 2.374, 23.521], [5.061, 3.826, 18.446], [8.849, 4.123, 23.156], [6.186, 2.374, 22.058], [7.181, 4.218, 19.254], [9.996, 5.874, 23.579], [8.78, 7.593, 19.544], [5.098, 8.646, 17.264], [5.069, 4.123, 21.765], [2.345, 0.622, 21.566], [7.203, 7.539, 18.325], [0.934, 5.875, 22.053], [2.303, 9.378, 23.526], [3.597, 4.122, 23.154], [7.554, 2.377, 23.535], [7.597, 4.12, 21.572], [3.162, 9.162, 18.665], [3.852, 4.691, 19.716], [0.127, 4.11, 19.427], [7.597, 0.629, 21.572], [1.03, 9.285, 19.966], [7.596, 7.624, 21.571], [4.744, 9.373, 23.577], [3.597, 0.622, 23.151], [3.856, 1.388, 19.017], [6.183, 5.873, 22.055], [7.678, 4.484, 17.323], [3.598, 7.622, 23.155], [7.554, 9.377, 23.526], [5.681, 9.49, 20.012], [2.347, 4.126, 21.567], [0.985, 5.916, 19.979], [8.848, 7.623, 23.155], [9.997, 2.372, 23.576], [10.318, 0.623, 21.761], [6.578, 7.618, 15.422], [9.0, 1.088, 17.214], [4.744, 2.371, 23.58], [1.879, 6.246, 16.949], [3.727, 0.505, 16.41], [10.411, 10.141, 16.522], [7.554, 5.875, 23.528], [10.08, 1.313, 12.37], [8.821, 5.459, 19.613], [2.346, 7.624, 21.571], [0.934, 9.374, 22.051], [8.85, 0.623, 23.156], [0.461, 7.382, 14.656], [8.329, 6.463, 16.084], [1.033, 0.726, 17.77], [8.805, 9.614, 19.54], [8.857, 2.908, 19.088], [3.462, 9.329, 16.792], [0.322, 0.396, 14.78], [8.375, 4.029, 13.932], [10.222, 7.497, 18.251], [6.381, 10.495, 15.037], [5.446, 2.882, 15.585], [3.5, 8.044, 15.326], [5.393, 0.693, 19.464], [4.963, 7.096, 14.84], [1.86, 7.44, 15.686], [6.562, 1.602, 13.739], [6.561, 0.434, 18.087], [9.504, 4.673, 15.14], [1.584, 8.846, 16.753], [1.822, 4.509, 17.028]]}, "structure_after_r2SCAN": {"cell_angstrom": [10.5, 10.5, 29.0], "elements": "Si O O O O O O O O O Si O Si O O Si Si Si O O O O Si O O O O O Si O O Si O O O Si Si O O O O O O O O Si O Si O O Si Si Si O Si Si Si Si O O Si O O Si O O O Si O O Si O O O Hf Hf Hf O O Hf Hf O O O O Hf O O O Hf O O Hf O O O Hf O O Hf Hf Hf O Hf O O O O Hf O Hf O O O Hf Hf O O O O Hf O Hf O Hf O O O O Hf O O O O O O O Hf O O O O Hf Hf O Ho O O O Al O Al O O O O Al Al Al Ho O O O Al", "tags": "10111111100010110000100100100100111111000100100010111111100011001100011121121111111122221112121212122121122122222111212221212212122211211121122211111111111111111111", "positions_angstrom": [[5.84, 5.257, 12.347], [1.604, 3.578, 8.83], [8.872, 1.587, 9.988], [2.084, 0.54, 12.719], [7.47, 5.55, 12.235], [8.197, 9.609, 9.928], [7.323, 0.349, 12.116], [5.371, 4.961, 10.83], [5.689, 9.392, 10.704], [5.848, 6.997, 9.193], [1.526, 3.075, 7.297], [8.261, 9.441, 5.566], [9.282, 2.263, 11.397], [1.726, 1.472, 7.232], [9.734, 6.74, 12.342], [0.397, 7.634, 13.045], [8.939, 3.014, 6.212], [4.393, 4.19, 7.239], [9.164, 0.213, 7.689], [5.529, 4.785, 6.181], [1.325, 0.284, 10.254], [5.599, 0.946, 6.395], [9.341, 0.075, 6.072], [0.121, 9.196, 12.728], [7.541, 5.536, 7.75], [2.897, 3.779, 6.634], [3.935, 0.906, 10.737], [0.413, 10.182, 5.81], [8.28, 0.438, 9.01], [5.134, 6.479, 13.084], [4.138, 5.215, 8.472], [7.196, 8.347, 6.198], [1.434, 5.29, 10.734], [7.576, 8.177, 12.01], [1.04, 7.858, 10.079], [0.538, 0.209, 13.16], [1.664, 9.298, 9.635], [7.167, 4.822, 14.754], [1.435, 9.415, 8.05], [3.192, 10.084, 6.161], [8.231, 4.339, 5.509], [10.214, 3.476, 10.857], [5.116, 2.912, 7.935], [6.744, 0.899, 8.724], [8.361, 6.679, 9.977], [7.1, 5.345, 6.191], [7.702, 2.66, 7.236], [7.386, 6.855, 8.694], [3.156, 9.079, 10.197], [7.171, 6.848, 5.51], [1.215, 3.754, 10.383], [4.726, 5.971, 9.744], [2.388, 1.119, 11.224], [8.216, 3.008, 12.381], [4.429, 10.031, 9.996], [8.299, 6.802, 11.599], [7.212, 9.549, 11.236], [1.708, 10.411, 6.793], [7.702, 8.119, 7.728], [9.097, 1.572, 5.42], [5.658, 4.207, 14.878], [5.521, 3.866, 13.226], [4.488, 10.1, 8.39], [6.295, 1.896, 7.533], [1.843, 7.197, 12.448], [1.074, 2.064, 19.924], [5.653, 8.899, 6.216], [4.717, 10.113, 6.781], [10.487, 3.394, 6.723], [2.157, 2.713, 11.195], [1.988, 6.775, 10.892], [3.524, 6.711, 10.464], [4.903, 5.624, 23.492], [4.734, 5.326, 15.522], [4.193, 2.083, 16.904], [6.342, 9.127, 21.966], [9.132, 2.948, 16.537], [2.46, 3.868, 18.596], [0.296, 3.795, 17.332], [8.351, 0.675, 19.039], [1.789, 7.37, 18.746], [2.795, 3.068, 16.058], [6.592, 1.904, 19.861], [6.055, 5.546, 19.875], [2.461, 5.626, 23.441], [1.091, 2.126, 21.961], [10.154, 9.126, 23.492], [5.227, 0.377, 21.675], [3.721, 6.331, 19.024], [2.163, 0.234, 19.291], [8.296, 2.355, 14.839], [10.476, 7.376, 21.678], [5.368, 7.565, 18.926], [5.228, 7.375, 21.679], [8.913, 8.672, 16.24], [10.477, 3.877, 21.676], [6.976, 9.233, 16.34], [2.461, 2.127, 23.434], [5.204, 3.562, 18.375], [9.007, 3.875, 23.07], [6.344, 2.126, 21.971], [7.322, 3.98, 19.177], [10.154, 5.626, 23.492], [8.905, 7.355, 19.446], [5.233, 8.435, 17.169], [5.227, 3.875, 21.678], [2.503, 0.374, 21.479], [7.338, 7.254, 18.219], [1.092, 5.627, 21.966], [2.461, 9.13, 23.439], [3.755, 3.874, 23.067], [7.712, 2.129, 23.448], [7.755, 3.872, 21.485], [3.307, 8.898, 18.582], [4.001, 4.452, 19.623], [0.264, 3.87, 19.344], [7.755, 0.381, 21.486], [1.176, 9.028, 19.882], [7.754, 7.376, 21.484], [4.902, 9.125, 23.49], [3.755, 0.374, 23.064], [3.992, 1.134, 18.933], [6.341, 5.625, 21.968], [7.821, 4.27, 17.262], [3.756, 7.374, 23.068], [7.712, 9.129, 23.439], [5.838, 9.246, 19.913], [2.505, 3.878, 21.48], [1.132, 5.683, 19.888], [9.006, 7.375, 23.068], [10.155, 2.125, 23.49], [10.476, 0.375, 21.674], [6.686, 7.436, 15.33], [9.124, 0.884, 17.131], [4.902, 2.123, 23.493], [1.99, 6.016, 16.828], [3.868, 0.274, 16.338], [10.516, 9.914, 16.463], [7.712, 5.627, 23.441], [10.115, 1.267, 12.376], [8.971, 5.225, 19.544], [2.504, 7.376, 21.484], [1.092, 9.126, 21.964], [9.007, 0.376, 23.069], [0.502, 7.311, 14.621], [8.4, 6.286, 16.076], [1.146, 0.48, 17.716], [8.95, 9.384, 19.418], [9.002, 2.676, 19.021], [3.582, 9.103, 16.713], [0.383, 0.28, 14.766], [8.482, 3.903, 13.91], [10.337, 7.254, 18.15], [6.528, 10.368, 14.935], [5.558, 2.715, 15.516], [3.593, 7.855, 15.255], [5.534, 0.45, 19.37], [5.057, 6.919, 14.784], [1.947, 7.247, 15.596], [6.658, 1.514, 13.694], [6.685, 0.209, 17.986], [9.606, 4.543, 15.113], [1.7, 8.626, 16.699], [1.966, 4.281, 16.928]]}, "notes_on_the_results": {"known_limit": "Where our DFT code holds a lanthanide's 4f shell in the core, it uses pslibrary's PAW files with an added f projector. That projector was set by agreement with VASP, so a repeat in VASP isn't wholly independent. "}, "run_times": ["melt and quench of 2 cells with the learned potential PET-MAD, 64 runs (164 atoms): 3,241 to 6,886 s each on 4 vCPUs (AMD EPYC, Intel Xeon).", "r²SCAN relaxation in our DFT code, 128 runs (164 atoms): 120 to 968 s each on 16 vCPUs (AMD EPYC, Intel Xeon).", "HSE06 single point in our DFT code, 4 runs (164 atoms): 566 to 756 s each on 16 vCPUs (AMD EPYC, Intel Xeon)."]}